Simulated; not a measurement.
{"formula": "K2LiAlH6", "space_group": "R-3m", "property": "refractive index and optical absorption", "method": {"name": "r²SCAN by independent particles, moved to HSE06's gap, without excitons, local fields, phonons or spin–orbit coupling", "program": "dft", "known_error": "In our tests on 54 crystals with direct gaps over 1.2 eV, it missed the refractive index measured below the gap by 3% on average, while Abbe numbers were about a quarter too high, and absorption near the edge was often only half the measured."}, "notes": ["The onsets share the error of HSE06's gap. In our tests on 150 semiconductors to which it gave 1 to 4 eV, HSE06 missed the measured gap by 0.3 eV on average, and was up to about 1 eV too narrow in ionic ones.", "The remaining notes are on the crystal's structure and ground state.", "The gap in r²SCAN is typically 20 to 30% too narrow, by our tests."], "structure": {"cell": {"a": 5.564, "c": 27.142}, "sites": [["K", "6c", 0, 0, 0.127], ["K", "6c", 0, 0, 0.2863], ["Li", "6c", 0, 0, 0.4075], ["Al", "3a", 0, 0, 0], ["Al", "3b", 0, 0, 0.5], ["H", "18h", 0.1445, 0.8555, 0.4608], ["H", "18h", 0.1512, 0.8488, 0.0372]], "relaxed_in": "r²SCAN", "starting_structure": "a calculated one from the Materials Project"}, "values": {"refractive_index_at_long_wavelengths": 1.76, "electronic_permittivity": 3.08, "refractive_index_at_589_nm": 1.8, "refractive_index_at_589_nm_by_polarisation": {"across c": 1.79, "along c": 1.8}, "birefringence_at_long_wavelengths": 0.009, "birefringence_at_589_nm": 0.01, "abbe_number": 27, "onset_of_direct_absorption_at_1_per_μm_eV": 4.79, "onset_above_band_gap_eV": 1.09, "onset_of_direct_absorption_at_10_per_μm_eV": 5.9, "direct_absorption_at_589_nm_per_μm": 0, "efficiency_of_an_ideal_solar_cell_0.5_μm_thick_by_direct_absorption_percent": 0.0}, "ground_state": {"method": "r²SCAN", "program": "dft", "energy_above_hull_meV_per_atom": 0, "magnetic_order": "none"}, "notes_on_the_results": {"notes": ["Every transition is moved up by 0.47 eV, which makes the least direct gap 4.05 eV, as in HSE06. The band gap in HSE06 is 3.70 eV, and without phonons nothing is absorbed between the two.", "The transition across r²SCAN's least direct gap, at Γ, is forbidden or nearly so: its Kane energy 2|p|²/m is under 0.01 eV. The first transition at that point whose mean Kane energy is 1 eV or more lies 1.99 eV higher.", "Direct absorption that is under 1 per μm, but can still matter in a thick piece, begins at the least direct gap of 4.05 eV.", "Some polarisation reaches 1 per μm at 4.72 eV, and at 5.40 eV all of them do, a spread of 0.68 eV. By axis, it is first reached at 4.72 eV across c and 5.40 eV along c.", "Up to 11 eV, the mean ε₂, smoothed, has a peak of 8.2 at 7.3 eV."]}, "run_times": {"this_property": ["HSE06 single point with band energies (20 atoms, 25 k-points, bands at 2 k-points): 10 s on 16 vCPUs (AMD EPYC).", "r²SCAN single point with independent-particle optics, 2 runs (20 atoms, 64 k-points): 5 s (1 k-point for the optics, 33 empty bands) and 3.5 min (55 empty bands) on 4 vCPUs (AMD EPYC).", "Together these used 17 vCPU-minutes."]}}